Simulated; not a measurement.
{"formula": "CdAl4As4S", "space_group": "R3m", "property": "vacancy", "of": {"defect": "S vacancy", "charge": 0}, "method": {"name": "r²SCAN supercell, relaxed in a fixed cell", "program": "dft", "known_error": "In 25 pure metals the vacancy's energy was 0.3 eV from the measured one on average and up to 1.1 eV off, and five vacancies other than O's in compounds with a gap were 0.2 to 1.1 eV too low; no alloy or metallic compound was checked, and of magnetic compounds only two oxides, whose O vacancies were 0.3 and 0.9 eV too high."}, "notes": ["It is in a supercell of 70 atoms that repeats every 10.7 Å.", "In the compound the chemical potential of S is at most its element's, and wherever it is lower, the vacancy costs less by as much.", "Only the neutral defect was calculated, though in a crystal with a gap a charged one may cost less.", "The remaining notes are on the crystal's structure and ground state.", "The gap in r²SCAN is typically 20 to 30% too narrow, by our tests."], "structure": {"cell": {"a": 4.029, "c": 49.662}, "sites": [["Cd", "3a", 0, 0, 0], ["Al", "3a", 0, 0, 0.1995], ["Al", "3a", 0, 0, 0.4012], ["Al", "3a", 0, 0, 0.5988], ["Al", "3a", 0, 0, 0.8002], ["As", "3a", 0, 0, 0.1498], ["As", "3a", 0, 0, 0.549], ["As", "3a", 0, 0, 0.7505], ["As", "3a", 0, 0, 0.948], ["S", "3a", 0, 0, 0.3555]], "relaxed_in": "r²SCAN", "starting_structure": "a calculated one, made by putting other elements into a structure from the Materials Project or the Crystallography Open Database and relaxing it with the learned potential PET-OMat"}, "values": {"formation_energy_with_its_atom_put_in_its_element_eV": 3.21, "the_same_with_no_atom_moved_eV": 3.98, "element_as": "orthorhombic S₈ (space group Fddd)", "change_of_net_moment_muB": 0.0}, "ground_state": {"method": "r²SCAN", "program": "dft", "energy_above_hull_meV_per_atom": 0, "magnetic_order": "none"}, "notes_on_the_results": {"notes": ["Relaxing moves the nearest atoms: 1 Al by 0.07 Å inwards; 3 Cd by 0.53 Å inwards. The distances that shorten by 0.4 Å or more, to under 3.6 Å, are 3 Cd–Cd from 4.03 to 3.15 Å.", "The crystal's gap in r²SCAN is 1.96 eV, and the vacancy leaves no level deep in it, and no free electrons or holes. Its empty levels lie down to about 0.2 eV under the conduction band, and its filled levels lie in the valence band or near it, so any electrons that it frees lie that low, which doesn't rule out a deep donor.", "A learned potential (PET-OMat) gave DFT its first guess, and found no other low minimum by pushing the atoms around this vacancy. From the undistorted crystal, DFT reached the same energy."]}, "run_times": {"this_property": ["The learned potential PET-OMat, relaxations of a supercell with a vacancy (69 atoms, 1 defect position): 49 s on 16 vCPUs (AMD EPYC).", "r²SCAN relaxation in a fixed cell, 3 runs (4 k-points): from 29 s (70 atoms, 5 steps) to 34 s (69 atoms, 7 steps) on 16 vCPUs (AMD EPYC), summing to 96 s.", "r²SCAN single point, 6 runs (69 atoms): from 17 s (4 k-points) to 40 s (4 k-points, spin-polarised) on 16 vCPUs (AMD EPYC), summing to 3.2 min.", "r²SCAN single point, 2 runs (10 atoms): 11 s (28 k-points) and 23 s (84 k-points) on 4 vCPUs (AMD EPYC).", "Together these used 92 vCPU-minutes.", "Its runs, timed or not, include those on the perfect crystal, but not any shared ones behind its element's energy."]}}